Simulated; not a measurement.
{"formula": "Na3Ca2WO6", "space_group": "C2/m", "property": "phonon spectrum", "method": {"name": "harmonic phonons by finite displacements in r²SCAN+U", "program": "The DFT code for the forces and phonopy 4.13 for the interpolation, with our own scripts for the force constants and sums", "known_error": "In our tests of r²SCAN on magnetic insulators, mostly with a U, the highest optical frequency at Γ, without any longitudinal shift, was typically 1% from the measured one and at worst 35% (17 crystals), and the entropy, which lacks the spins' part, up to 22% too low (4)."}, "notes": ["The force constants are from frozen waves at 6 distinct wavevectors, on a superlattice that is at least 11 Å across.", "The LO–TO splitting is from Born charges and ε∞ found by perturbation theory with PBEsol+U, on the crystal as relaxed in PBEsol+U, with a U of 6.2 eV on W, so the longitudinal modes and the highest frequency are less sure than the rest.", "The sums over the modes are given whether or not the crystal survives to each temperature, and leave out anharmonicity, thermal expansion and the spins' part.", "An instability between the calculated wavevectors could be missed, as could a weak one to a uniform strain.", "The Debye temperature is that of a Debye spectrum with the same mean frequency, and can lie far from the usual one, which rests on the sound waves.", "The dispersion's lines are in the reciprocal axes of the conventional cell, and run from Γ up to the wave that doubles the primitive cell. A point with * is interpolated, which is least sure for the lowest branches, and can make a real mode imaginary. At ζ = 0 the longitudinal modes have their shift for that direction.", "Wavevectors q are in the reciprocal axes of the conventional cell. After ≡ comes the shortest equivalent one.", "The values leave out spin–orbit coupling.", "The remaining notes are on the crystal's structure and ground state.", "The gap in r²SCAN+U may be too narrow, but a U on Mo or W can also open a gap in a crystal that is really a metal.", "The magnetic orders were compared without spin–orbit coupling, which is strong on W, and can change which is lowest.", "r²SCAN+U can choose the wrong magnetic order, or give one to a crystal that really has none.", "A U can give moments to a compound with one d electron that really has none, as it does the metal SrVO₃, and VO₂, whose ions really pair."], "caution": "The crystal's structure or ground state is in some doubt; see the notes after the results.", "structure": {"cell": {"a": 5.706, "b": 9.881, "c": 5.731, "beta": 109.54}, "sites": [["Na", "2a", 0, 0, 0], ["Na", "4g", 0, 0.3327, 0], ["Ca", "4h", 0, 0.17, 0.5], ["W", "2d", 0, 0.5, 0.5], ["O", "4i", 0.2864, 0, 0.6999], ["O", "8j", 0.2221, 0.3519, 0.7169]], "relaxed_in": "r²SCAN+U (U = 3 eV on W)", "starting_structure": "a calculated one, made by putting other elements into a structure from the Materials Project or the Crystallography Open Database and relaxing it with the learned potential PET-OMat"}, "values": {"has_imaginary_modes": false, "highest_frequency_cm-1": 708, "optical_frequencies_at_gamma_cm-1": [107, 145, 150, 156, 188, 200, 204, 214, 229, 246, 261, 262, 281, 281, 297, 310, 318, 325, 329, 340, 366, 367, 407, 414, 418, 420, 432, 445, 460, 471, 502, 529, 683], "frequencies_at_zone_boundary_cm-1": {"q = (0, 0, 1/2)": [64, 68, 103, 104, 128, 163, 169, 183, 194, 203, 221, 232, 233, 262, 270, 273, 291, 295, 312, 314, 318, 325, 350, 364, 381, 408, 412, 415, 424, 446, 473, 477, 491, 491, 609, 688], "q = (1, 0, 0) ≡ (0, 1, 0)": [80, 105, 119, 132, 133, 150, 155, 160, 193, 209, 212, 213, 223, 240, 253, 264, 265, 308, 311, 312, 333, 337, 359, 378, 381, 396, 420, 428, 431, 440, 468, 473, 534, 556, 563, 685], "q = (1/2, 1/2, 0)": [91, 99, 107, 140, 144, 157, 167, 183, 187, 198, 208, 221, 230, 241, 258, 258, 291, 292, 307, 316, 328, 340, 350, 365, 382, 399, 424, 425, 428, 439, 448, 475, 508, 536, 602, 692], "q = (1/2, 1/2, 1/2)": [93, 98, 121, 124, 141, 146, 151, 173, 183, 200, 214, 221, 223, 230, 242, 260, 298, 298, 301, 312, 340, 346, 357, 370, 381, 401, 415, 422, 438, 448, 459, 485, 489, 535, 591, 702], "q = (1, 0, 1/2) ≡ (0, 1, 1/2)": [103, 112, 124, 127, 140, 158, 165, 171, 192, 201, 201, 205, 224, 240, 242, 244, 297, 311, 315, 319, 319, 346, 347, 369, 388, 407, 408, 417, 439, 446, 458, 490, 528, 529, 554, 690]}, "dispersion_cm-1": {"(ζ, 0, 0)": {"ζ = 0": [0, 0, 0, 112, 147, 150, 156, 188, 201, 204, 214, 230, 246, 261, 264, 281, 288, 297, 310, 318, 329, 340, 354, 367, 407, 409, 414, 420, 423, 445, 460, 471, 502, 503, 632, 683], "ζ = 1/2*": [85, 100, 107, 138, 150, 161, 161, 174, 187, 192, 207, 230, 234, 246, 257, 261, 280, 301, 305, 313, 328, 351, 351, 373, 382, 384, 420, 424, 425, 442, 447, 472, 522, 527, 603, 692], "ζ = 1": [80, 105, 119, 132, 133, 150, 155, 160, 193, 209, 212, 213, 223, 240, 253, 264, 265, 308, 311, 312, 333, 337, 359, 378, 381, 396, 420, 428, 431, 440, 468, 473, 534, 556, 563, 685]}, "(0, ζ, 0)": {"ζ = 0": [0, 0, 0, 106, 145, 156, 156, 188, 200, 204, 216, 229, 246, 262, 272, 281, 281, 297, 310, 318, 325, 340, 359, 366, 407, 412, 414, 418, 432, 442, 460, 471, 502, 529, 595, 683], "ζ = 1/2*": [48, 69, 99, 105, 142, 157, 166, 179, 181, 210, 214, 227, 238, 244, 254, 267, 274, 307, 308, 314, 329, 343, 363, 374, 387, 402, 419, 428, 430, 443, 464, 470, 521, 532, 587, 684], "ζ = 1": [80, 105, 119, 132, 133, 150, 155, 160, 193, 209, 212, 213, 223, 240, 253, 264, 265, 308, 311, 312, 333, 337, 359, 378, 381, 396, 420, 428, 431, 440, 468, 473, 534, 556, 563, 685]}, "(0, 0, ζ)": {"ζ = 0": [0, 0, 0, 110, 149, 150, 156, 188, 202, 204, 214, 229, 246, 261, 278, 281, 297, 310, 314, 318, 326, 329, 340, 367, 369, 407, 414, 420, 420, 445, 460, 471, 494, 502, 606, 683], "ζ = 1/4*": [43, 45, 78, 109, 139, 150, 165, 183, 198, 205, 221, 232, 235, 268, 273, 281, 297, 298, 311, 314, 324, 326, 344, 366, 374, 408, 411, 419, 422, 444, 469, 473, 491, 498, 607, 686], "ζ = 1/2": [64, 68, 103, 104, 128, 163, 169, 183, 194, 203, 221, 232, 233, 262, 270, 273, 291, 295, 312, 314, 318, 325, 350, 364, 381, 408, 412, 415, 424, 446, 473, 477, 491, 491, 609, 688]}}, "density_of_states": {"bin_width_cm-1": 40, "percent_of_modes": [0, 2, 7, 9, 9, 11, 8, 11, 8, 8, 11, 7, 3, 3, 2, 1, 0, 3]}, "mean_frequency_cm-1": 311, "mean_frequency_by_element_cm-1": {"Na": 200, "Ca": 254, "W": 175, "O": 409}, "debye_temperature_of_the_mean_frequency_K": 597, "widest_gap_cm-1": 16, "branch_groups": [{"branches": 35, "range_cm-1": [0, 667], "kinetic_energy_percent": {"O": 49, "Na": 26, "Ca": 17}}, {"branches": 1, "range_cm-1": [683, 708], "kinetic_energy_percent": {"O": 99}}], "zero_point_energy_meV_per_atom": 57.9, "vibrational_free_energy_meV_per_atom": {"50 K": 58, "100 K": 56, "200 K": 47, "298 K": 30, "600 K": -61, "1000 K": -238}, "vibrational_entropy_J_per_K_mol_atoms": {"50 K": 1.0, "100 K": 4.5, "200 K": 13.2, "298 K": 20.6, "600 K": 36.1, "1000 K": 48.4}, "isochoric_heat_capacity_J_per_K_mol_atoms": {"50 K": 2.5, "100 K": 8.3, "200 K": 16.6, "298 K": 20.3, "600 K": 23.6, "1000 K": 24.4}, "isochoric_specific_heat_at_298_K_J_per_g_K": 0.569, "mean_on_site_force_constant_N_per_m": {"Na": 60, "Ca": 174, "W": 507, "O": 172}, "rms_displacement_along_one_axis_at_298_K_Å": {"Na": 0.111, "Ca": 0.074, "W": 0.06, "O": 0.078}, "rms_displacement_along_one_axis_at_0_K_Å": {"Na": 0.064, "Ca": 0.044, "W": 0.027, "O": 0.055}, "rms_displacement_by_axis_at_298_K_Å": {"Na": {"a": 0.121, "b": 0.11, "c": 0.105}, "Ca": {"a": 0.065, "b": 0.069, "c": 0.084}, "W": {"a": 0.055, "b": 0.057, "c": 0.066}, "O": {"a": 0.076, "b": 0.077, "c": 0.08}}}, "ground_state": {"method": "r²SCAN+U", "program": "dft", "energy_above_hull_meV_per_atom": 30, "magnetic_order": "antiferromagnetic"}, "notes_on_the_results": {"notes": ["The optical frequencies at Γ are without the shift of the longitudinal modes, which takes none above the highest.", "The zone's boundary is listed only where a wave doubles the cell. The softest mode there has 56% of its kinetic energy on W, 22% on O and 20% on Ca, and moves the atoms mostly along b.", "The forces are those of its calculated antiferromagnetic order at 0 K.", "The remaining notes are on the crystal's structure and ground state.", "The lowest calculated mixture of competing phases rests on the fitted energy of W, with which that metal's compounds are usually off by 0.1 eV for each of its atoms, and seldom by over 0.3. Alloys and other metal-rich compounds of W are left out in r²SCAN+U, and one of them might lower the mixture."]}, "run_times": {"this_property": ["r²SCAN+U single point, 99 runs (spin-polarised): from 15 s (24 atoms, 96 k-points) to 2.4 min (48 atoms, 48 k-points) on 16 vCPUs, summing to 85 min.", "PBEsol+U single point, 4 runs (24 atoms, spin-polarised): from 13 s (24 k-points, light settings) to 21 s (32 k-points) on 4 vCPUs (Intel Xeon), summing to 68 s.", "PBEsol+U single point (24 atoms, 147 k-points, spin-polarised): 9 s on 16 vCPUs (AMD EPYC).", "PBEsol+U search for the lowest filling of the orbitals, 2 runs (24 atoms, 12 k-points, spin-polarised, light settings): 19 to 87 s each on 4 vCPUs (Intel Xeon).", "PBEsol+U relaxation (24 atoms, 32 k-points, spin-polarised, 8 steps): 14 s on 16 vCPUs (AMD EPYC).", "PBEsol+U single point with band energies, 2 runs (24 atoms, 147 k-points, spin-polarised): 36 s (bands at 74 k-points) and 41 s (bands at 46 k-points) on 16 vCPUs (Intel Xeon).", "PBEsol+U DFPT permittivity and Born charges with their ground state (24 atoms, 48 k-points, further k-points of its own for the field's response, spin-polarised): 51 s on 16 vCPUs (Intel Xeon).", "phonopy, phonon spectrum and thermal properties from given force constants (12 atoms): 4 s on 4 vCPUs (AMD EPYC).", "phonopy, phonon density of states from given force constants (12 atoms): 3 s on 4 vCPUs (AMD EPYC).", "phonopy, phonon dispersion from given force constants (12 atoms): 2 s on 4 vCPUs (AMD EPYC).", "Together these used 23 vCPU-hours."]}}